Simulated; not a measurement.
{"formula": "Ba4La2Cu2O9", "space_group": "P-4n2", "property": "band gap", "method": {"name": "HSE06, without phonons or spin–orbit coupling", "program": "dft", "known_error": "In our tests on nine magnetic oxides of copper, HSE06's gap was always wider than the measured one, by 1.4 eV on average."}, "notes": ["Whether the gap is direct is judged in the zone of the magnetic cell, which is twice as large as the crystal's primitive cell and folds its bands.", "Excitations within a partly filled d shell can absorb light far below this gap.", "The remaining notes are on the crystal's structure and ground state.", "r²SCAN can choose the wrong magnetic order, or give one to a crystal that really has none."], "values": {"band_gap_eV": 3.55, "gap_type": "direct", "least_direct_gap_eV": 3.55, "sizes_of_the_largest_moments_within_atomic_spheres_μB": {"Cu": 0.67}}, "structure": {"cell": {"a": 12.037, "c": 3.907}, "sites": [["Ba", "8i", 0.1116, 0.1702, 0.7578], ["La", "4f", 0.3885, 0.1115, 0.25], ["Cu", "4f", 0.1044, 0.3956, 0.25], ["O", "2a", 0, 0, 0], ["O", "4f", 0.2529, 0.2471, 0.25], ["O", "4g", 0.4037, 0.9037, 0.25], ["O", "8i", 0.0206, 0.713, 0.2508]], "relaxed_in": "r²SCAN", "starting_structure": "a guess, made by putting other elements into another crystal's structure, and relaxing or resizing it with learned potentials"}, "ground_state": {"method": "r²SCAN", "program": "dft", "energy_above_hull_meV_per_atom": 0, "band_gap_eV": 1.32, "magnetic_order": "antiferromagnetic"}, "run_times": {"this_property": ["HSE06 single point with band energies (68 atoms, 3 k-points, bands at 4 k-points, spin-polarised): 2.5 min on 32 vCPUs (Intel Xeon)."]}}